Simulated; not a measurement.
{"formula": "BaMgAu4Ga2", "space_group": "R-3m", "property": "plasma frequency and Fermi velocity", "method": {"name": "r²SCAN", "program": "The DFT code and BoltzTraP2 26.3.1", "known_error": "In our tests on 28 metals, its plasma frequencies missed the measured ones by 13% in the median and were mostly too high, most of all in the magnets Fe and FeSn, at 1.7 and 2.6 times the measured."}, "notes": ["BoltzTraP2 interpolated the bands from 1008 irreducible k-points. The sums over the Fermi surface are at 300 K, without spin–orbit coupling. The plasma frequency is Drude's, unscreened. All electrons are taken to have one mean free path λ, which isn't calculated. Correlations that make electrons heavier are left out."], "values": {"plasma_frequency_eV": 5.52, "rms_fermi_velocity_1e5_m_per_s": 7.96, "resistivity_times_mean_free_path_1e-16_ohm_m2": 13.7, "lowest_plasma_frequency_eV": 2.61, "highest_plasma_frequency_eV": 6.51, "resistivity_times_mean_free_path_along_best_axis_1e-16_ohm_m2": 10.3, "resistivity_times_mean_free_path_along_worst_axis_1e-16_ohm_m2": 40.7}, "structure": {"cell": {"a": 4.508, "c": 29.063}, "sites": [["Ba", "3a", 0, 0, 0], ["Mg", "3b", 0, 0, 0.5], ["Au", "6c", 0, 0, 0.1377], ["Au", "6c", 0, 0, 0.4071], ["Ga", "6c", 0, 0, 0.2386]], "relaxed_in": "r²SCAN", "starting_structure": "a calculated one from the Alexandria database"}, "ground_state": {"method": "r²SCAN", "program": "dft", "energy_above_hull_meV_per_atom": 110, "magnetic_order": "none"}, "notes_on_the_results": {"notes": ["The plasma frequency is 6.51 eV in the ab plane and 2.61 along c, with a root mean square of 5.52. On their own k-mesh, these sums have 0.39 states per eV and atom at the Fermi level.", "The resistivity times λ is 10.3 × 10⁻¹⁶ Ω m² in the ab plane and 40.7 along c, with a harmonic mean of 13.7."]}, "run_times": {"this_property": ["r²SCAN single point with band energies (8 atoms, 338 k-points, bands at 50 k-points): 31 s on 4 vCPUs (Intel Xeon).", "r²SCAN single point with band energies, 6 runs (8 atoms, 338 k-points): from 13 s (bands at 319 k-points) to 67 s (bands at 1,008 k-points) on 16 vCPUs, summing to 2.4 min.", "BoltzTraP2, band interpolation and Boltzmann transport, 4 runs (8 atoms, 6 bands): from 7 s (50 irreducible k-points) to 11 s (1,008 irreducible k-points) on 4 vCPUs (AMD EPYC), summing to 33 s.", "Together these used 43 vCPU-minutes."]}}